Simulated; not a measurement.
{"formula": "Sm(IO3)3·2H2O", "space_group": "P-1", "property": "effective masses", "method": {"name": "r²SCAN+rVV10 without spin–orbit coupling or phonons, as the bare bands' conductivity masses, averaged over each edge's carriers at 300 K", "program": "Our DFT code and BoltzTraP2 26.3.1"}, "notes": ["A carrier's mass is the harmonic mean over directions.", "The distance to the next band is the least at one k-point, among the states within 0.1 eV of the edge.", "Spin–orbit coupling on its heavy atoms can change the masses markedly.", "Real 4f levels, which are left out, can lie within the gap, and then take the place of a band edge.", "Values are capped at 50 mₑ. A heavier mass is only rough, and the interpolation's noise can make it far too light.", "Coordinates of k are in the reciprocal axes of the conventional cell.", "The remaining notes are on the crystal's structure and ground state.", "Sm is calculated as trivalent, with its 4f electrons held in the core, so their moment and levels are left out. Its PAW file is pslibrary's, regenerated with an added f projector that was set by agreement with VASP.", "Sm's empty 4f level may really lie below the conduction band, and narrow the gap.", "The gap in r²SCAN+rVV10 is usually too narrow, unless a real 4f level lies inside it.", "The ground state's values with spin–orbit coupling are our DFT code's without it, plus the changes that VASP finds in r²SCAN, since our DFT code can't add it with our PAW files that hold 4f electrons in the core."], "caution": "Some of these results are doubtful; see the notes after them.", "values": {"electron_mass_mₑ": 2.2, "electron_masses_by_direction_mₑ": {"along [1−10]": 1.2, "at 14° from [111]": 2.5, "at 7° from [11−1]": 8.7}, "electron_mass_within_layers_mₑ": 2.2, "electron_density_of_states_mass_mₑ": 2.6, "effective_density_of_conduction_states_at_300_K_per_cm3": 1e+20, "conduction_bottom_at": "zone-boundary point k = (0.5, 0, 0)", "distance_to_the_next_conduction_band_eV": 0.2, "hole_mass_mₑ": 6.7, "hole_masses_by_direction_mₑ": {"at 19° from the normal to the bc plane": 3.1, "along b": 9.4, "at 2° from the normal to the ab plane": "over 50"}, "hole_mass_within_layers_mₑ": 6.2, "hole_density_of_states_mass_mₑ": 9.1, "effective_density_of_valence_states_at_300_K_per_cm3": 6.9e+20, "valence_top_at": "near k = (0.38, 0.26, −0.24)", "distance_to_the_next_valence_band_eV": 0.01}, "structure": {"cell": {"a": 7.064, "b": 7.091, "c": 10.577, "alpha": 93.65, "beta": 104.86, "gamma": 109.51}, "sites": [["Sm", "2i", 0.1215, 0.4122, 0.2905], ["H", "2i", 0.1147, 0.2571, 0.9014], ["H", "2i", 0.1928, 0.0766, 0.8949], ["H", "2i", 0.1831, 0.006, 0.3098], ["H", "2i", 0.2953, 0.0815, 0.2033], ["I", "2i", 0.2838, 0.7319, 0.035], ["I", "2i", 0.2761, 0.3551, 0.6722], ["I", "2i", 0.3097, 0.8557, 0.5708], ["O", "2i", 0.0945, 0.6346, 0.1269], ["O", "2i", 0.0916, 0.8642, 0.629], ["O", "2i", 0.1072, 0.8125, 0.9124], ["O", "2i", 0.1508, 0.7465, 0.3989], ["O", "2i", 0.2281, 0.1218, 0.2656], ["O", "2i", 0.2181, 0.558, 0.7507], ["O", "2i", 0.2359, 0.2235, 0.8953], ["O", "2i", 0.2888, 0.4696, 0.523], ["O", "2i", 0.3991, 0.1194, 0.5458], ["O", "2i", 0.4449, 0.9742, 0.1373], ["O", "2i", 0.4445, 0.5467, 0.2379]], "relaxed_in": "r²SCAN+rVV10", "starting_structure": "a calculated one from the Materials Project"}, "ground_state": {"method": "r²SCAN+rVV10", "program": "our DFT code", "energy_above_hull_meV_per_atom": 0, "magnetic_order_without_4f_moments": "none"}, "notes_on_the_results": {"notes": ["The valence band comes within 0.02 eV of its top at the zone-boundary point k = (0.5, 0, 0) too.", "Holes, whose edge lies at a point near k = (0.38, 0.26, −0.24): 3.08 mₑ at 19° from the normal to the bc plane, 9.42 along b and 51 at 2° from the normal to the ab plane, with a harmonic mean of 6.66. Within the layers the mass runs from 3.33 mₑ at 4° from a to 44.8 at 10° from the normal to the ab plane, with a harmonic mean of 6.21. Their band comes within 0.02 eV of that edge at the zone-boundary point k = (0.5, 0, 0), where the gap counts as direct. Their density-of-states mass, with all bands and valleys, is 9.07 mₑ. At the edge's own wavevector, the next band lies 0.11 eV lower. Among the states within 0.1 eV of the edge, that vertical distance falls to about 0.01 eV."], "on_the_method": {"known_error": "We have no test on bands as narrow as its holes', whose masses depend strongly on the functional, and whose real carriers often hop as small polarons."}}, "run_times": {"this_property": ["Our DFT code, r²SCAN+rVV10 single point with band energies, 6 runs (38 atoms, 24 k-points): from 11 s (bands at 1 k-point) to 71 s (bands at 320 k-points) on 16 vCPUs (AMD EPYC), summing to 4.1 min.", "BoltzTraP2, band interpolation and Boltzmann transport (38 atoms, 10 bands, 588 irreducible k-points): 7 s on 4 vCPUs (AMD EPYC).", "Together these used 67 vCPU-minutes."]}}